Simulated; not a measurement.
{"formula": "Hf4C2PS", "space_group": "P-6m2", "property": "Bader charges", "method": {"name": "r²SCAN, with Bader's analysis of the density", "program": "our DFT code", "known_error": "In our tests on over 100 crystals, our DFT code's and VASP's mean charges of an element differed by 0.01 e in the median, and by about 0.3 e at most, in perchlorates, where our DFT code's match a calculation with all the electrons."}, "notes": ["A Bader charge is not an oxidation state: in a salt it's usually smaller, and in an alloy it also counts how the atoms share the space.", "Our own script averages the atoms' charges, and gives any maximum of the density on a bond between two like atoms of a non-metal or metalloid to those atoms.", "Electrons between the atoms, as in an electride, count as an atom's unless the density has a maximum there.", "The values leave out spin–orbit coupling."], "structure": {"cell": {"a": 3.398, "c": 12.011}, "sites": [["Hf", "2g", 0, 0, 0.3498], ["Hf", "2h", "1/3", "2/3", 0.146], ["C", "2i", "2/3", "1/3", 0.2513], ["P", "1a", 0, 0, 0], ["S", "1d", "1/3", "2/3", 0.5]], "relaxed_in": "r²SCAN", "starting_structure": "a calculated one from the Open Quantum Materials Database"}, "values": {"mean_charges_e": {"Hf": 1.88, "C": -2.24, "P": -1.62, "S": -1.43}, "mean_basin_volumes_Å3": {"Hf": 12.2, "C": 14.6, "P": 21.2, "S": 20.8}}, "ground_state": {"method": "r²SCAN", "program": "our DFT code", "energy_above_hull_meV_per_atom": 22, "magnetic_order": "none"}, "run_times": {"this_property": ["Our DFT code, r²SCAN single point with Bader charges (8 atoms, 900 k-points): 32 s on 4 vCPUs (AMD EPYC)."]}}